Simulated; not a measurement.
{"series": "SiCl4* → SiCl3* + Cl*, on the clean faces of conductors", "what_changes": "the face", "about": "These values are gathered from the members' own records, and the series may have further members that aren't given here. A pair of members is compared in the methods that have both. The methods disagree on it if two put it in opposite orders, each by more than any stated margin, and it's otherwise too close to tell if one is within that margin. Signs are counted likewise. A percentage is null where the mean size is within the margin. Agreement between methods doesn't show that they're right.", "quantities": [{"quantity": "the reaction's energy, in eV", "methods_and_checks": ["Plane-wave PAW DFT. rev-vdW-DF2 made the structures and vibrations, from starts that learned potentials proposed, and r²SCAN+rVV10, optB88-vdW and RPBE are single points on those structures. optB88-vdW is close kin to rev-vdW-DF2, so their agreement shows little, and RPBE has no dispersion, so it binds large fragments too weakly. A star marks what is adsorbed. Each fragment is alone in its cell on a clean face, where a film that grows is crowded and rough. Energies are electronic, with no zero-point energy unless they say so. Against 9 binding energies of H, O and small molecules on Ru, Rh and Ir, derived from measurements, the mean absolute error was 0.33 eV (29% of the mean size) in rev-vdW-DF2, 0.49 (43%) in r²SCAN+rVV10, 0.33 (29%) in optB88-vdW and 0.29 (25%) in RPBE. In rev-vdW-DF2, all of them were too strong. RPBE's error is mostly that of NH₃ and two alkanes, which it binds too weakly or not at all. In rev-vdW-DF2, 7 differences between them of over 0.2 eV (0.61 on average) were 25% off, and 100% had the right sign. So rev-vdW-DF2 missed our pass mark (0.2 eV and 25%, with differences under 50% off and 85% right in sign). Trends between faces are barely tested. No measured case had a halogen, a precursor or a large ligand, or was on Mo or a compound."], "members": [{"member": "C49-TiSi₂(021)", "note": "SiCl4* is taken as it lands from the gas, with no full bond from its Si to the slab. A form with one may be much lower, and may be the one in which it lands on another face.", "rev-vdW-DF2": -1.21, "r²SCAN+rVV10": -1.3, "optB88-vdW": -1.15, "RPBE": -0.62}, {"member": "C54-TiSi₂(111)", "note": "SiCl4* is taken as it lands from the gas, with no full bond from its Si to the slab. A form with one may be much lower, and may be the one in which it lands on another face.", "rev-vdW-DF2": -0.74, "r²SCAN+rVV10": -0.6, "optB88-vdW": -0.65, "RPBE": -0.22}, {"member": "C54-TiSi₂(131)", "note": "SiCl4* is taken as it lands from the gas, with no full bond from its Si to the slab. A form with one may be much lower, and may be the one in which it lands on another face.", "rev-vdW-DF2": -2.53, "r²SCAN+rVV10": -2.41, "optB88-vdW": -2.5, "RPBE": -2.22}, {"member": "Co(0001)", "note": "SiCl4* is taken as it lands from the gas, with no full bond from its Si to the slab. A form with one may be much lower, and may be the one in which it lands on another face.", "rev-vdW-DF2": -1.76, "r²SCAN+rVV10": -1.92, "optB88-vdW": -1.6, "RPBE": -0.99}, {"member": "CoSi(100)", "note": "SiCl4* is taken as it lands from the gas, with no full bond from its Si to the slab. A form with one may be much lower, and may be the one in which it lands on another face.", "rev-vdW-DF2": -1.24, "r²SCAN+rVV10": -1.22, "optB88-vdW": -1.18, "RPBE": -0.98}, {"member": "CoSi₂(110)", "note": "SiCl4* is taken as it lands from the gas, with no full bond from its Si to the slab. A form with one may be much lower, and may be the one in which it lands on another face.", "rev-vdW-DF2": -0.99, "r²SCAN+rVV10": -1.09, "optB88-vdW": -0.89, "RPBE": -0.53}, {"member": "CoSi₂(111)", "note": "SiCl4* is taken as it lands from the gas, with no full bond from its Si to the slab. A form with one may be much lower, and may be the one in which it lands on another face.", "rev-vdW-DF2": -0.87, "r²SCAN+rVV10": -1.03, "optB88-vdW": -0.73, "RPBE": -0.33}, {"member": "CsCl-type RuSi(110)", "note": "SiCl4* is taken as it lands from the gas, with no full bond from its Si to the slab. A form with one may be much lower, and may be the one in which it lands on another face.", "rev-vdW-DF2": -1.08, "r²SCAN+rVV10": -1.01, "optB88-vdW": -0.97, "RPBE": -0.61}, {"member": "Cu(111)", "note": "SiCl4* is taken as it lands from the gas, with no full bond from its Si to the slab. A form with one may be much lower, and may be the one in which it lands on another face.", "rev-vdW-DF2": -0.69, "r²SCAN+rVV10": -1.01, "optB88-vdW": -0.62, "RPBE": -0.15}, {"member": "HfSi(210)", "note": "SiCl4* is taken as it lands from the gas, with no full bond from its Si to the slab. A form with one may be much lower, and may be the one in which it lands on another face.", "rev-vdW-DF2": -2.24, "r²SCAN+rVV10": -2.12, "optB88-vdW": -2.25, "RPBE": -1.84}, {"member": "Ir(111)", "note": "SiCl4* is taken as it lands from the gas, with no full bond from its Si to the slab. A form with one may be much lower, and may be the one in which it lands on another face.", "rev-vdW-DF2": -1.52, "r²SCAN+rVV10": -1.77, "optB88-vdW": -1.35, "RPBE": -0.87}, {"member": "IrSi(011)", "note": "SiCl4* is taken as it lands from the gas, with no full bond from its Si to the slab. A form with one may be much lower, and may be the one in which it lands on another face.", "rev-vdW-DF2": -1.71, "r²SCAN+rVV10": -1.91, "optB88-vdW": -1.57, "RPBE": -1.31}, {"member": "MnP-type RhSi(011)", "note": "SiCl4* is taken as it lands from the gas, with no full bond from its Si to the slab. A form with one may be much lower, and may be the one in which it lands on another face.", "rev-vdW-DF2": -1.37, "r²SCAN+rVV10": -1.42, "optB88-vdW": -1.32, "RPBE": -0.91}, {"member": "Mo(110)", "note": "SiCl4* is taken as it lands from the gas, with no full bond from its Si to the slab. A form with one may be much lower, and may be the one in which it lands on another face.", "rev-vdW-DF2": -2.79, "r²SCAN+rVV10": -2.91, "optB88-vdW": -2.73, "RPBE": -2.62}, {"member": "Mo(321)", "note": "SiCl4* is taken as it lands from the gas, with no full bond from its Si to the slab. A form with one may be much lower, and may be the one in which it lands on another face.", "rev-vdW-DF2": -2.26, "r²SCAN+rVV10": -2.26, "optB88-vdW": -2.28, "RPBE": -1.87}, {"member": "Mo₃Si(110)", "note": "SiCl4* is taken as it lands from the gas, with no full bond from its Si to the slab. A form with one may be much lower, and may be the one in which it lands on another face.", "rev-vdW-DF2": -1.21, "r²SCAN+rVV10": -1.04, "optB88-vdW": -1.14, "RPBE": -0.78}, {"member": "Mo₅Si₃(110)", "note": "SiCl4* is taken as it lands from the gas, with no full bond from its Si to the slab. A form with one may be much lower, and may be the one in which it lands on another face.", "rev-vdW-DF2": -1.62, "r²SCAN+rVV10": -1.55, "optB88-vdW": -1.54, "RPBE": -0.87}, {"member": "NbSi₂(10-12)", "note": "SiCl4* is taken as it lands from the gas, with no full bond from its Si to the slab. A form with one may be much lower, and may be the one in which it lands on another face.", "rev-vdW-DF2": -1.19, "r²SCAN+rVV10": -1.1, "optB88-vdW": -1.06, "RPBE": -0.57}, {"member": "Ni(111)", "note": "SiCl4* is taken as it lands from the gas, with no full bond from its Si to the slab. A form with one may be much lower, and may be the one in which it lands on another face.", "rev-vdW-DF2": -1.59, "r²SCAN+rVV10": -1.86, "optB88-vdW": -1.42, "RPBE": -0.75}, {"member": "NiSi(010)", "note": "SiCl4* is taken as it lands from the gas, with no full bond from its Si to the slab. A form with one may be much lower, and may be the one in which it lands on another face.", "rev-vdW-DF2": -1.26, "r²SCAN+rVV10": -1.45, "optB88-vdW": -1.21, "RPBE": -0.81}, {"member": "NiSi(111)", "note": "SiCl4* is taken as it lands from the gas, with no full bond from its Si to the slab. A form with one may be much lower, and may be the one in which it lands on another face.", "rev-vdW-DF2": -1.53, "r²SCAN+rVV10": -1.67, "optB88-vdW": -1.53, "RPBE": -1.28}, {"member": "NiSi₂(111)", "note": "SiCl4* is taken as it lands from the gas, with no full bond from its Si to the slab. A form with one may be much lower, and may be the one in which it lands on another face.", "rev-vdW-DF2": -1.06, "r²SCAN+rVV10": -1.16, "optB88-vdW": -1.07, "RPBE": -0.8}, {"member": "PtSi(011)", "note": "SiCl4* is taken as it lands from the gas, with no full bond from its Si to the slab. A form with one may be much lower, and may be the one in which it lands on another face.", "rev-vdW-DF2": -1.49, "r²SCAN+rVV10": -1.73, "optB88-vdW": -1.45, "RPBE": -1.35}, {"member": "Rh(100)", "note": "SiCl4* is taken as it lands from the gas, with no full bond from its Si to the slab. A form with one may be much lower, and may be the one in which it lands on another face.", "rev-vdW-DF2": -2.2, "r²SCAN+rVV10": -2.47, "optB88-vdW": -2.03, "RPBE": -1.66}, {"member": "Rh(111)", "note": "SiCl4* is taken as it lands from the gas, with no full bond from its Si to the slab. A form with one may be much lower, and may be the one in which it lands on another face.", "rev-vdW-DF2": -1.85, "r²SCAN+rVV10": -2.08, "optB88-vdW": -1.68, "RPBE": -1.32}, {"member": "Rh(211)", "note": "SiCl4* is taken as it lands from the gas, with no full bond from its Si to the slab. A form with one may be much lower, and may be the one in which it lands on another face.", "rev-vdW-DF2": -2.16, "r²SCAN+rVV10": -2.41, "optB88-vdW": -2.01, "RPBE": -1.56}, {"member": "Ru(0001)", "note": "SiCl4* is taken as it lands from the gas, with no full bond from its Si to the slab. A form with one may be much lower, and may be the one in which it lands on another face.", "rev-vdW-DF2": -2.45, "r²SCAN+rVV10": -2.58, "optB88-vdW": -2.32, "RPBE": -2.21}, {"member": "TaSi₂(10-12)", "note": "SiCl4* is taken as it lands from the gas, with no full bond from its Si to the slab. A form with one may be much lower, and may be the one in which it lands on another face.", "rev-vdW-DF2": -1.07, "r²SCAN+rVV10": -1.07, "optB88-vdW": -0.98, "RPBE": -0.56}, {"member": "TiSi(210)", "note": "SiCl4* is taken as it lands from the gas, with no full bond from its Si to the slab. A form with one may be much lower, and may be the one in which it lands on another face.", "rev-vdW-DF2": -1.75, "r²SCAN+rVV10": -1.56, "optB88-vdW": -1.73, "RPBE": -1.22}, {"member": "Ti₅Si₃(0001)", "note": "SiCl4* has no spin in r²SCAN+rVV10, which would make the slab a stronger magnet. Its energy includes rev-vdW-DF2's change with spin less the clean slab's, of -0.02 eV. SiCl4* had the program's warning on its electronic state: unconfirmed state. Cl* has no spin in r²SCAN+rVV10, which would make the slab a stronger magnet. Its energy includes rev-vdW-DF2's change with spin less the clean slab's, of -0.03 eV. Cl* had the program's warning on its electronic state: unconfirmed state. SiCl3* has no spin in r²SCAN+rVV10, which would make the slab a stronger magnet. Its energy includes rev-vdW-DF2's change with spin less the clean slab's, of -0.01 eV. SiCl3* had the program's warning on its electronic state: unconfirmed state.", "rev-vdW-DF2": -2.46, "r²SCAN+rVV10": -2.62, "optB88-vdW": -2.39, "RPBE": -2.21}, {"member": "W(110)", "note": "SiCl4* is taken as it lands from the gas, with no full bond from its Si to the slab. A form with one may be much lower, and may be the one in which it lands on another face.", "rev-vdW-DF2": -2.68, "r²SCAN+rVV10": -2.82, "optB88-vdW": -2.59, "RPBE": -2.48}, {"member": "ZrSi₂(021)", "note": "SiCl4* is taken as it lands from the gas, with no full bond from its Si to the slab. A form with one may be much lower, and may be the one in which it lands on another face.", "rev-vdW-DF2": -1.69, "r²SCAN+rVV10": -1.77, "optB88-vdW": -1.61, "RPBE": -1.07}, {"member": "hexagonal MoSi₂(10-11)", "note": "SiCl4* is taken as it lands from the gas, with no full bond from its Si to the slab. A form with one may be much lower, and may be the one in which it lands on another face.", "rev-vdW-DF2": -0.81, "r²SCAN+rVV10": -0.85, "optB88-vdW": -0.78, "RPBE": -0.29}, {"member": "tetragonal MoSi₂(110)", "rev-vdW-DF2": -0.46, "r²SCAN+rVV10": -0.47, "optB88-vdW": -0.45, "RPBE": -0.51}, {"member": "tetragonal MoSi₂(112)", "note": "SiCl4* is taken as it lands from the gas, with no full bond from its Si to the slab. A form with one may be much lower, and may be the one in which it lands on another face.", "rev-vdW-DF2": -1.45, "r²SCAN+rVV10": -1.54, "optB88-vdW": -1.46, "RPBE": -1.36}, {"member": "tetragonal WSi₂(112)", "note": "SiCl4* is taken as it lands from the gas, with no full bond from its Si to the slab. A form with one may be much lower, and may be the one in which it lands on another face.", "rev-vdW-DF2": -1.52, "r²SCAN+rVV10": -1.64, "optB88-vdW": -1.52, "RPBE": -1.43}, {"member": "δ-Ni₂Si(100)", "note": "SiCl4* is taken as it lands from the gas, with no full bond from its Si to the slab. A form with one may be much lower, and may be the one in which it lands on another face.", "rev-vdW-DF2": -1.15, "r²SCAN+rVV10": -1.18, "optB88-vdW": -1.1, "RPBE": -1.02}], "agreement": {"margin": 0.05, "all methods but RPBE": {"on_each_member's_sign": {"agree": 37, "disagree": 0}, "on_each_pair's_order": {"agree": 577, "disagree": 34, "too_close_to_tell": 55}}, "all methods": {"on_each_member's_sign": {"agree": 37, "disagree": 0}, "on_each_pair's_order": {"agree": 534, "disagree": 72, "too_close_to_tell": 60}}, "r²SCAN+rVV10 against rev-vdW-DF2": {"on_each_member's_sign": {"agree": 37, "disagree": 0}, "on_each_pair's_order": {"agree": 591, "disagree": 22, "too_close_to_tell": 53}, "mean_difference": -0.0797, "mean_absolute_difference_as_percent_of_the_mean_size": 8.6, "mean_absolute_difference_in_changes_between_members_as_percent_of_their_mean_size": 23.0}, "optB88-vdW against rev-vdW-DF2": {"on_each_member's_sign": {"agree": 37, "disagree": 0}, "on_each_pair's_order": {"agree": 617, "disagree": 3, "too_close_to_tell": 46}, "mean_difference": 0.0754, "mean_absolute_difference_as_percent_of_the_mean_size": 5.0, "mean_absolute_difference_in_changes_between_members_as_percent_of_their_mean_size": 9.9}, "RPBE against rev-vdW-DF2": {"on_each_member's_sign": {"agree": 37, "disagree": 0}, "on_each_pair's_order": {"agree": 563, "disagree": 45, "too_close_to_tell": 58}, "mean_difference": 0.418, "mean_absolute_difference_as_percent_of_the_mean_size": 27.0, "mean_absolute_difference_in_changes_between_members_as_percent_of_their_mean_size": 35.0}}}, {"quantity": "the barrier, as the rise from the reactants to the highest of them, the top and the products, in eV", "methods_and_checks": ["Plane-wave PAW DFT. rev-vdW-DF2 made the structures and vibrations, from starts that learned potentials proposed, and r²SCAN+rVV10, optB88-vdW and RPBE are single points on those structures. optB88-vdW is close kin to rev-vdW-DF2, so their agreement shows little, and RPBE has no dispersion, so it binds large fragments too weakly. A star marks what is adsorbed. Each fragment is alone in its cell on a clean face, where a film that grows is crowded and rough. Energies are electronic, with no zero-point energy unless they say so. Against 15 barriers of small molecules on Ru, Rh, Ir and NiAl, derived from measurements (three are those of functionals that match molecular beams, one of them RPBE), the mean absolute error was 0.41 eV (46% of the mean size) in rev-vdW-DF2, 0.50 (55%) in r²SCAN+rVV10, 0.35 (39%) in optB88-vdW and 0.16 (18%) in RPBE. On average rev-vdW-DF2 put the 7 from the gas 0.56 eV (77%) too low, the 5 splittings on the surface 0.29 eV (31%) too low and the 3 recombinations 0.28 eV (22%) too high. In rev-vdW-DF2, 29 differences between them of over 0.2 eV (0.87 on average) were 58% off, and 86% had the right sign. So rev-vdW-DF2 missed our pass mark (0.2 eV and 25%, with differences under 50% off and 85% right in sign). RPBE met it. Trends between faces are barely tested. No measured case had a halogen, a precursor or a large ligand, or was on Mo or a silicide."], "members": [{"member": "C49-TiSi₂(021)", "note": "The reactants are still whole on both sides of this saddle, so it only changes how they're bound. SiCl4* is taken as it lands from the gas, with no full bond from its Si to the slab. A form with one may be much lower, and may be the one in which it lands on another face.", "rev-vdW-DF2": 0.52, "r²SCAN+rVV10": 0.63, "optB88-vdW": 0.56, "RPBE": 0.99}, {"member": "C54-TiSi₂(111)", "note": "SiCl4* is taken as it lands from the gas, with no full bond from its Si to the slab. A form with one may be much lower, and may be the one in which it lands on another face.", "rev-vdW-DF2": 0.61, "r²SCAN+rVV10": 0.75, "optB88-vdW": 0.66, "RPBE": 0.91}, {"member": "C54-TiSi₂(131)", "note": "SiCl4* is taken as it lands from the gas, with no full bond from its Si to the slab. A form with one may be much lower, and may be the one in which it lands on another face.", "rev-vdW-DF2": 0.11, "r²SCAN+rVV10": 0.28, "optB88-vdW": 0.1, "RPBE": 0.2}, {"member": "Co(0001)", "note": "SiCl4* is taken as it lands from the gas, with no full bond from its Si to the slab. A form with one may be much lower, and may be the one in which it lands on another face.", "rev-vdW-DF2": 0.44, "r²SCAN+rVV10": 0.43, "optB88-vdW": 0.55, "RPBE": 1.07}, {"member": "CoSi(100)", "note": "SiCl4* is taken as it lands from the gas, with no full bond from its Si to the slab. A form with one may be much lower, and may be the one in which it lands on another face.", "rev-vdW-DF2": 0.52, "r²SCAN+rVV10": 0.64, "optB88-vdW": 0.57}, {"member": "CoSi₂(110)", "note": "The saddle's mode hardly changes the reacting Si–Cl distance, so it's mainly another motion, such as a turn, a slide or an approach to the slab. SiCl4* is taken as it lands from the gas, with no full bond from its Si to the slab. A form with one may be much lower, and may be the one in which it lands on another face.", "rev-vdW-DF2": 0.47, "r²SCAN+rVV10": 0.6, "optB88-vdW": 0.51, "RPBE": 0.81}, {"member": "CoSi₂(111)", "note": "SiCl4* is taken as it lands from the gas, with no full bond from its Si to the slab. A form with one may be much lower, and may be the one in which it lands on another face.", "rev-vdW-DF2": 1.06, "r²SCAN+rVV10": 1.06, "optB88-vdW": 1.14, "RPBE": 1.4}, {"member": "CsCl-type RuSi(110)", "note": "The reactants are still whole on both sides of this saddle, so it only changes how they're bound. SiCl4* is taken as it lands from the gas, with no full bond from its Si to the slab. A form with one may be much lower, and may be the one in which it lands on another face.", "rev-vdW-DF2": 0.64, "r²SCAN+rVV10": 0.72, "optB88-vdW": 0.72, "RPBE": 1.11}, {"member": "Cu(111)", "note": "SiCl4* is taken as it lands from the gas, with no full bond from its Si to the slab. A form with one may be much lower, and may be the one in which it lands on another face.", "rev-vdW-DF2": 0.79, "r²SCAN+rVV10": 0.75, "optB88-vdW": 0.84, "RPBE": 1.31}, {"member": "HfSi(210)", "note": "The saddle's mode hardly changes the reacting Si–Cl distance, so it's mainly another motion, such as a turn, a slide or an approach to the slab. SiCl4* is taken as it lands from the gas, with no full bond from its Si to the slab. A form with one may be much lower, and may be the one in which it lands on another face.", "rev-vdW-DF2": 0.23, "r²SCAN+rVV10": 0.33, "optB88-vdW": 0.26, "RPBE": 0.45}, {"member": "Ir(111)", "note": "The saddle's mode hardly changes the reacting Si–Cl distance, so it's mainly another motion, such as a turn, a slide or an approach to the slab. SiCl4* is taken as it lands from the gas, with no full bond from its Si to the slab. A form with one may be much lower, and may be the one in which it lands on another face.", "rev-vdW-DF2": 0.53, "r²SCAN+rVV10": 0.51, "optB88-vdW": 0.64, "RPBE": 1.06}, {"member": "IrSi(011)", "note": "SiCl4* is taken as it lands from the gas, with no full bond from its Si to the slab. A form with one may be much lower, and may be the one in which it lands on another face.", "rev-vdW-DF2": 0.79, "r²SCAN+rVV10": 0.81, "optB88-vdW": 0.88, "RPBE": 1.1}, {"member": "MnP-type RhSi(011)", "note": "SiCl4* is taken as it lands from the gas, with no full bond from its Si to the slab. A form with one may be much lower, and may be the one in which it lands on another face.", "rev-vdW-DF2": 0.88, "r²SCAN+rVV10": 1.02, "optB88-vdW": 0.88, "RPBE": 1.16}, {"member": "Mo(110)", "note": "The saddle's mode hardly changes the reacting Si–Cl distance, so it's mainly another motion, such as a turn, a slide or an approach to the slab. Further bonds part past its top. SiCl4* is taken as it lands from the gas, with no full bond from its Si to the slab. A form with one may be much lower, and may be the one in which it lands on another face.", "rev-vdW-DF2": 0.05, "r²SCAN+rVV10": 0.06, "optB88-vdW": 0.07, "RPBE": 0.09}, {"member": "Mo(321)", "note": "Further bonds part past its top. SiCl4* is taken as it lands from the gas, with no full bond from its Si to the slab. A form with one may be much lower, and may be the one in which it lands on another face.", "rev-vdW-DF2": 0.02, "r²SCAN+rVV10": 0.1, "optB88-vdW": 0.02, "RPBE": 0.13}, {"member": "Mo₃Si(110)", "note": "The reactants are still whole on both sides of this saddle, so it only changes how they're bound. SiCl4* is taken as it lands from the gas, with no full bond from its Si to the slab. A form with one may be much lower, and may be the one in which it lands on another face.", "rev-vdW-DF2": 0.26, "r²SCAN+rVV10": 0.35, "optB88-vdW": 0.33, "RPBE": 0.62}, {"member": "Mo₅Si₃(110)", "note": "SiCl4* is taken as it lands from the gas, with no full bond from its Si to the slab. A form with one may be much lower, and may be the one in which it lands on another face.", "rev-vdW-DF2": 0.53, "r²SCAN+rVV10": 0.66, "optB88-vdW": 0.58, "RPBE": 0.86}, {"member": "NbSi₂(10-12)", "note": "SiCl4* is taken as it lands from the gas, with no full bond from its Si to the slab. A form with one may be much lower, and may be the one in which it lands on another face.", "rev-vdW-DF2": 0.45, "r²SCAN+rVV10": 0.53, "optB88-vdW": 0.5, "RPBE": 0.76}, {"member": "Ni(111)", "note": "SiCl4* is taken as it lands from the gas, with no full bond from its Si to the slab. A form with one may be much lower, and may be the one in which it lands on another face.", "rev-vdW-DF2": 0.35, "r²SCAN+rVV10": 0.33, "optB88-vdW": 0.41, "RPBE": 0.89}, {"member": "NiSi(010)", "note": "SiCl4* is taken as it lands from the gas, with no full bond from its Si to the slab. A form with one may be much lower, and may be the one in which it lands on another face.", "rev-vdW-DF2": 0.47, "r²SCAN+rVV10": 0.51, "optB88-vdW": 0.51}, {"member": "NiSi(111)", "note": "SiCl4* is taken as it lands from the gas, with no full bond from its Si to the slab. A form with one may be much lower, and may be the one in which it lands on another face.", "rev-vdW-DF2": 0.52, "r²SCAN+rVV10": 0.6, "optB88-vdW": 0.55, "RPBE": 0.81}, {"member": "NiSi₂(111)", "note": "SiCl4* is taken as it lands from the gas, with no full bond from its Si to the slab. A form with one may be much lower, and may be the one in which it lands on another face.", "rev-vdW-DF2": 0.61, "r²SCAN+rVV10": 0.79, "optB88-vdW": 0.62, "RPBE": 1.05}, {"member": "PtSi(011)", "note": "SiCl4* is taken as it lands from the gas, with no full bond from its Si to the slab. A form with one may be much lower, and may be the one in which it lands on another face.", "rev-vdW-DF2": 0.52, "r²SCAN+rVV10": 0.56, "optB88-vdW": 0.54, "RPBE": 0.79}, {"member": "Rh(100)", "note": "The saddle's mode hardly changes the reacting Si–Cl distance, so it's mainly another motion, such as a turn, a slide or an approach to the slab. Further bonds part past its top. SiCl4* is taken as it lands from the gas, with no full bond from its Si to the slab. A form with one may be much lower, and may be the one in which it lands on another face.", "rev-vdW-DF2": 0.08, "r²SCAN+rVV10": 0.06, "optB88-vdW": 0.13, "RPBE": 0.32}, {"member": "Rh(111)", "note": "The saddle's mode hardly changes the reacting Si–Cl distance, so it's mainly another motion, such as a turn, a slide or an approach to the slab. SiCl4* is taken as it lands from the gas, with no full bond from its Si to the slab. A form with one may be much lower, and may be the one in which it lands on another face.", "rev-vdW-DF2": 0.29, "r²SCAN+rVV10": 0.25, "optB88-vdW": 0.38, "RPBE": 0.66}, {"member": "Rh(211)", "note": "The saddle's mode hardly changes the reacting Si–Cl distance, so it's mainly another motion, such as a turn, a slide or an approach to the slab. Further bonds part past its top. SiCl4* is taken as it lands from the gas, with no full bond from its Si to the slab. A form with one may be much lower, and may be the one in which it lands on another face.", "rev-vdW-DF2": 0.1, "r²SCAN+rVV10": 0.09, "optB88-vdW": 0.13, "RPBE": 0.18}, {"member": "Ru(0001)", "note": "SiCl4* is taken as it lands from the gas, with no full bond from its Si to the slab. A form with one may be much lower, and may be the one in which it lands on another face.", "rev-vdW-DF2": 0.3, "r²SCAN+rVV10": 0.52, "optB88-vdW": 0.32, "RPBE": 0.39}, {"member": "TaSi₂(10-12)", "note": "SiCl4* is taken as it lands from the gas, with no full bond from its Si to the slab. A form with one may be much lower, and may be the one in which it lands on another face.", "rev-vdW-DF2": 0.49, "r²SCAN+rVV10": 0.58, "optB88-vdW": 0.54, "RPBE": 0.78}, {"member": "TiSi(210)", "note": "SiCl4* is taken as it lands from the gas, with no full bond from its Si to the slab. A form with one may be much lower, and may be the one in which it lands on another face.", "rev-vdW-DF2": 0.35, "r²SCAN+rVV10": 0.41, "optB88-vdW": 0.35, "RPBE": 0.51}, {"member": "Ti₅Si₃(0001)", "note": "SiCl4* has no spin in r²SCAN+rVV10, which would make the slab a stronger magnet. Its energy includes rev-vdW-DF2's change with spin less the clean slab's, of -0.02 eV. SiCl4* had the program's warning on its electronic state: unconfirmed state. Cl* has no spin in r²SCAN+rVV10, which would make the slab a stronger magnet. Its energy includes rev-vdW-DF2's change with spin less the clean slab's, of -0.03 eV. Cl* had the program's warning on its electronic state: unconfirmed state. SiCl3* has no spin in r²SCAN+rVV10, which would make the slab a stronger magnet. Its energy includes rev-vdW-DF2's change with spin less the clean slab's, of -0.01 eV. SiCl3* had the program's warning on its electronic state: unconfirmed state. The top has no spin in r²SCAN+rVV10, which would make the slab a stronger magnet. Its energy includes rev-vdW-DF2's change with spin less the clean slab's, of -0.02 eV. The top had the program's warning on its electronic state: unconfirmed state. ", "rev-vdW-DF2": 0.02, "r²SCAN+rVV10": 0.03, "optB88-vdW": 0.0, "RPBE": 0.0}, {"member": "W(110)", "note": "The saddle's mode hardly changes the reacting Si–Cl distance, so it's mainly another motion, such as a turn, a slide or an approach to the slab. SiCl4* is taken as it lands from the gas, with no full bond from its Si to the slab. A form with one may be much lower, and may be the one in which it lands on another face.", "rev-vdW-DF2": 0.07, "r²SCAN+rVV10": 0.08, "optB88-vdW": 0.11, "RPBE": 0.14}, {"member": "ZrSi₂(021)", "note": "The reactants are still whole on both sides of this saddle, so it only changes how they're bound. SiCl4* is taken as it lands from the gas, with no full bond from its Si to the slab. A form with one may be much lower, and may be the one in which it lands on another face.", "rev-vdW-DF2": 0.3, "r²SCAN+rVV10": 0.36, "optB88-vdW": 0.33, "RPBE": 0.73}, {"member": "hexagonal MoSi₂(10-11)", "note": "SiCl4* is taken as it lands from the gas, with no full bond from its Si to the slab. A form with one may be much lower, and may be the one in which it lands on another face.", "rev-vdW-DF2": 0.79, "r²SCAN+rVV10": 0.92, "optB88-vdW": 0.85, "RPBE": 1.1}, {"member": "tetragonal MoSi₂(110)", "rev-vdW-DF2": 0.29, "r²SCAN+rVV10": 0.25, "optB88-vdW": 0.28, "RPBE": 0.25}, {"member": "tetragonal MoSi₂(112)", "note": "SiCl4* is taken as it lands from the gas, with no full bond from its Si to the slab. A form with one may be much lower, and may be the one in which it lands on another face.", "r²SCAN+rVV10": 0.95, "optB88-vdW": 0.87, "RPBE": 1.13}, {"member": "tetragonal WSi₂(112)", "note": "The saddle's mode hardly changes the reacting Cl–Si distance, so it's mainly another motion, such as a turn, a slide or an approach to the slab. SiCl4* is taken as it lands from the gas, with no full bond from its Si to the slab. A form with one may be much lower, and may be the one in which it lands on another face.", "rev-vdW-DF2": 0.43, "r²SCAN+rVV10": 0.55, "optB88-vdW": 0.43, "RPBE": 0.76}, {"member": "δ-Ni₂Si(100)", "note": "The saddle's mode hardly changes the reacting Si–Cl distance, so it's mainly another motion, such as a turn, a slide or an approach to the slab. SiCl4* is taken as it lands from the gas, with no full bond from its Si to the slab. A form with one may be much lower, and may be the one in which it lands on another face.", "rev-vdW-DF2": 0.4, "r²SCAN+rVV10": 0.45, "optB88-vdW": 0.44, "RPBE": 0.5}]}]}